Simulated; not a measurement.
{"formula": "Nb4InSiC2", "space_group": "P-6m2", "property": "electric field gradients and quadrupole couplings", "method": {"name": "r²SCAN", "program": "dft", "known_error": "In our tests on 74 crystals, 83 quadrupole couplings of various elements lay typically 10% from the measured ones, and within 25% four times in five, though small ones can be far off."}, "notes": ["The gradients are for atoms at rest. Vzz is the tensor's principal value of largest size. A coupling is the size of eQVzz/h, for the isotope's tabulated quadrupole moment Q (Stone, IAEA, INDC(NDS)-0833, 2021). A site's number counts its element's sites in the structure's order.", "Spin–orbit coupling is left out, which can move the gradients at and beside In. In our tests it moved some heavy elements' by next to nothing, and Bi's in Bi₂Se₃ by over half.", "At Nb1, Nb2, Si and C, a coarser mesh of k-points may change the gradient by up to a quarter, or by 0.04 × 10²¹ V/m² where it is small."], "caution": "Some of these results are doubtful; see the notes after them.", "values": {"sites": {"Nb1": {"Vzz_1e21_V_per_m2": 0.31, "asymmetry": 0.0, "isotope": "93Nb", "quadrupole_coupling_size_MHz": 2.4, "highest_NQR_line_MHz": 0.4}, "Nb2": {"Vzz_1e21_V_per_m2": 3.71, "asymmetry": 0.0, "isotope": "93Nb", "quadrupole_coupling_size_MHz": 28.7, "highest_NQR_line_MHz": 4.78}, "In": {"Vzz_1e21_V_per_m2": -20.7, "asymmetry": 0.0, "Vzz_axis": "along c", "isotope": "115In", "quadrupole_coupling_size_MHz": 386, "highest_NQR_line_MHz": 64.4}, "Si": {"Vzz_1e21_V_per_m2": -5.17, "asymmetry": 0.0}, "C": {"Vzz_1e21_V_per_m2": -0.01}}}, "structure": {"cell": {"a": 3.205, "c": 13.383}, "sites": [["Nb", "2g", 0, 0, 0.3581], ["Nb", "2h", "1/3", "2/3", 0.1794], ["In", "1a", 0, 0, 0], ["Si", "1d", "1/3", "2/3", 0.5], ["C", "2i", "2/3", "1/3", 0.2666]], "relaxed_in": "r²SCAN", "starting_structure": "a calculated one from the Open Quantum Materials Database"}, "ground_state": {"method": "r²SCAN", "program": "dft", "energy_above_hull_meV_per_atom": 68, "magnetic_order": "none"}, "notes_on_the_results": {"notes": ["By Löwdin's projections, In's p orbital along the axis of Vzz holds 0.97 electrons, and the two across it 0.64 each on average. These counts move charge from anions to cations, so they compare only between sites with like neighbours, and to about 0.03 electron. In our tests such counts followed large changes of a gradient, but not always those of about 10%.", "At C the asymmetry comes out as 0.00. Only Vzz is given as a value, and it shows only that the gradient is near zero, since in a metal so small a one may be mostly the k-mesh's noise."]}, "run_times": {"this_property": ["r²SCAN single point with electric field gradients (8 atoms, 3,750 k-points): 13 s on 16 vCPUs (AMD EPYC).", "r²SCAN single point with electric field gradients (8 atoms, 2,000 k-points): 27 s on 4 vCPUs (AMD EPYC).", "r²SCAN single point (8 atoms, 900 k-points): 21 s on 4 vCPUs (AMD EPYC).", "Together these used 6.7 vCPU-minutes."]}}